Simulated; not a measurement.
{"formula": "Ta2AlC", "space_group": "P6_3/mmc", "property": "a first look at the mean thermal expansion and, from orthorhombic up, each axis's", "method": {"name": "quasi-harmonic phonons in a learned potential, starting from the crystal as relaxed in r²SCAN", "program": "the learned potential PET-MAD", "settings": {"potential": "PET-MAD"}, "run_in": "PET-MAD", "by_quantity": ["Grüneisen parameter: PET-MAD, quasi-harmonic to first order, on a structure that the potential relaxed and DFT didn't, at 300 K", "heat capacity: PET-MAD, quasi-harmonic to first order, at constant pressure, on a structure that the potential relaxed and DFT didn't, at 300 K", "linear thermal expansion: PET-MAD, quasi-harmonic to first order, on a structure that the potential relaxed and DFT didn't, at 300 K; a mean over directions", "mean linear thermal expansion: PET-MAD, quasi-harmonic to first order, on a structure that the potential relaxed and DFT didn't; a mean over directions"], "in_general": "The potential, not DFT, relaxes the crystal, whose phonons are calculated with it pulled and pushed. Grüneisen's relation gives the expansion, at the volume of 0 K. A potential's phonons can change erratically with strain. Which axis expands most is often wrong. The potential gives the forces and stresses. Our own scripts relax the crystal and take its compliance and force constants by finite differences, phonopy interpolates those, and the scripts sum over the modes.", "caveats": ["This first-order formula was chosen here over the full quasi-harmonic one because it matched measured expansions better, and this crystal may have been among those compared."]}, "notes": ["Thermal expansion, quasi-harmonic to first order, in the learned potential PET-MAD, which learned r²SCAN. The potential itself relaxed the crystal, to 14.28 Å³ per atom, and every value here is for that structure, which DFT didn't relax. The phonons are on a dense mesh, with the crystal pulled and pushed a little. The axes are those of its cell in P6_3/mmc, with a = 3.06 and c = 14.09 Å. The values along them are very unsure: the length of our pulls alone can part two equivalent directions by 10 × 10⁻⁶/K, as it did when hcp Zr was treated as orthorhombic. It leaves out electrons, spins, defects, melting and other changes of phase, and any anharmonicity beyond the modes' shift with strain."], "caution": "Some of these results are doubtful; see the notes after them.", "values": {"mean_linear_thermal_expansion_at_300_K_by_a_learned_potential_in_10⁻⁶/K": 5.3, "mean_linear_thermal_expansion_from_300_to_1000_K_by_a_learned_potential_in_10⁻⁶/K": 5.8, "mean_Grüneisen_parameter_at_300_K_by_a_learned_potential": 0.97, "thermal_pressure_coefficient_at_300_K_by_a_learned_potential_in_MPa/K": 2.32, "Reuss_bulk_modulus_at_300_K_by_a_learned_potential_in_GPa": null, "heat_capacity_at_constant_pressure_at_300_K_by_a_learned_potential_in_J/(K·mol_of_atoms)": 20.8, "thermal_expansion_along_a_at_300_K_by_a_learned_potential_in_10⁻⁶/K": 6.5, "thermal_expansion_along_b_at_300_K_by_a_learned_potential_in_10⁻⁶/K": 6.5, "thermal_expansion_along_c_at_300_K_by_a_learned_potential_in_10⁻⁶/K": 2.8}, "structure": {"cell": {"a": 3.075, "c": 13.932}, "sites": [["Ta", "4f", "1/3", "2/3", 0.5904], ["Al", "2c", "1/3", "2/3", 0.25], ["C", "2a", 0, 0, 0]], "relaxed_in": "r²SCAN", "starting_structure": "a calculated one from the Materials Project"}, "notes_on_the_results": {"notes": ["At 300 K the mean linear coefficient is 5.3 × 10⁻⁶/K: 6.5 across c and 2.8 along c. The mean coefficient is 2.9 at 100 K, 4.6 at 200 K, 5.6 at 400 K, 5.7 at 500 K, 5.9 at 700 K, 6.0 at 1000 K and 6.0 at 1300 K, and averages 5.8 from 300 to 1000 K. The modes and the stiffness are kept as at 0 K, so a real crystal's coefficient usually rises further when hot.", "At 300 K the coefficient is the mean Grüneisen parameter, 0.97, times the heat capacity, 2.40 J/(K cm³), over three times the bulk modulus, 146.7 GPa by Reuss's bound, all at the volume that zero-point motion gives at 0 K. The first two multiply to the thermal pressure coefficient, by which the pressure rises at fixed volume: 2.32 MPa/K.", "The lowest third of the modes, at 115 cm⁻¹ on average and with 95% of their kinetic energy on Ta, have a Grüneisen parameter of 0.61, and add 1.3 × 10⁻⁶/K to the mean coefficient. For the middle third (187 cm⁻¹, 52% on Ta) those are 1.33 and 2.7, and for the highest (547 cm⁻¹, 74% on C) 0.99 and 1.3.", "If the cell were held, the thermal pressure would grow by 2.72 across c and 1.83 along c, in MPa/K. The compliances that turn that into strain, at the volume of 0 K, are S₁₁ + S₁₂ = 3.42, S₁₃ = −1.54 and S₃₃ = 6.13 per TPa.", "Zero-point motion changes the static crystal's volume by +0.32%, and warming to 300 K by a further +0.30%. The bulk modulus, 153.0 GPa in the static crystal, changes far more steeply with that than a crystal's usually does. So the 141.0 GPa that it comes to when warm isn't counted as a result, and the coefficients, which are divided by it, are less sure. The heat capacity at 300 K is 20.7 J/(K·mol of atoms) at constant volume, and 20.8 at constant pressure."], "on_the_method": {"caveats": ["The phonons are on a dense mesh, with the crystal pulled and pushed a little. The axes are those of its cell in P6_3/mmc, with a = 3.06 and c = 14.09 Å. The values along them are very unsure: the length of our pulls alone can part two equivalent directions by 10 × 10⁻⁶/K, as it did when hcp Zr was treated as orthorhombic. It leaves out electrons, spins, defects, melting and other changes of phase, and any anharmonicity beyond the modes' shift with strain."]}}, "run_times": {"this_calculation": ["The learned potential PET-MAD, relaxation (8 atoms): 12 s on 4 vCPUs (Intel Xeon).", "The learned potential PET-MAD, relaxation, and quasi-harmonic phonons in supercells (8-atom unit cell): 82 s on 4 vCPUs (Intel Xeon).", "Together these used 6.3 vCPU-minutes."]}}